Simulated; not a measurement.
{"step": "BHN(C(CH3)(NCH(CH3)2))(CH(CH3)2)* → iPr-amd* + BH*", "abbreviations": {"iPr-amd": "N,N'-diisopropylacetamidinate, C8H17N2"}, "face": "Cu(111)", "about": "Part of a network of reactions for the thermal atomic layer deposition of Cu on itself. The slab was cut from the crystal at rev-vdW-DF2's lattice (a = 3.608 Å), and is 6.2 Å thick, with its lowest 50% of atoms held. In rev-vdW-DF2's tests of this slab with Cl, CO and an adatom, a finer k-mesh than the energies' moved an energy of adsorption by up to 0.02 eV (1.4%), a wider cell (where the site was the same) by 0.03 eV (2.2%), and more held layers by 0.04 eV (3.0%), where the percentages are of those energies' mean size.", "method": "Plane-wave PAW DFT in our DFT code. rev-vdW-DF2 made the structures and vibrations, from starts that learned potentials proposed, and r²SCAN+rVV10, optB88-vdW and RPBE are single points on those structures. optB88-vdW is close kin to rev-vdW-DF2, so their agreement shows little, and RPBE has no dispersion, so it binds large fragments too weakly. A star marks what is adsorbed. Each fragment is alone in its cell on a clean face, where a film that grows is crowded and rough. Energies are electronic, with no zero-point energy unless they say so. The slab is Cu100, with its lowest 50 atoms held, in a cell of 1.41 nm² by 25 Å, with a dipole correction. Its k-mesh is 2×2 shifted for structures and 3×3 shifted for energies, which are extrapolated from a Gaussian smearing of 0.2 eV. Each energy had a search for lower electronic states. rev-vdW-DF2's also tested for a magnet, and the other methods have spin only where it found one. Wavenumbers are with the slab held still, so by the reduced mass the stretch of a bond to one of its atoms is too low, by up to about half where that atom is much the lighter. Reactants and products are each at their lowest found, and apart, from runs that aren't among those timed here. Atoms count as bonded within 1.22 times the sum of their covalent radii plus 0.1 Å, and hollows of different stacking aren't told apart.", "search": "The learned potential PET-MAD began 18 scans and 40 guesses with the bonds half made, and refined the lowest, which it also tried at 24 other places. Another learned potential climbed from 32 copies of the lowest tops. DFT tried 3 of the lowest paths, and a lower one may exist. Moves between sites and conformers are taken to be faster than the step. One calculator jumped between all these structures, which is the likely cause of any warning on its trajectory's energy.", "known_errors": ["Against 15 barriers of small molecules on Ru, Rh, Ir and NiAl, derived from measurements (three are those of functionals that match molecular beams, one of them RPBE), the mean absolute error was 0.41 eV (46% of the mean size) in rev-vdW-DF2, 0.50 (55%) in r²SCAN+rVV10, 0.35 (39%) in optB88-vdW and 0.16 (18%) in RPBE. On average rev-vdW-DF2 put the 7 from the gas 0.56 eV (77%) too low, the 5 splittings on the surface 0.29 eV (31%) too low and the 3 recombinations 0.28 eV (22%) too high. In rev-vdW-DF2, 29 differences between them of over 0.2 eV (0.87 on average) were 58% off, and 86% had the right sign. So rev-vdW-DF2 missed our pass mark (0.2 eV and 25%, with differences under 50% off and 85% right in sign). RPBE met it. Trends between faces are barely tested. No measured case had a halogen, a precursor or a large ligand, or was on Mo or a silicide.", "A random 162 steps were searched again on PET-MAD alone, about three times as hard and from another seed. In rev-vdW-DF2 its top was over 0.1 eV lower (about 14% of a typical barrier) in 24, and that much higher in 11. Only 10 of the lower ones were converged saddles that lead to the products, and those were at most 0.5 eV lower.", "As a test of the program alone, VASP made r²SCAN+rVV10 single points on the same structures for 1099 steps of smaller fragments without spin. Its barriers differed from our DFT code's by a mean 0.004 eV (0.6% of their mean size), and by at most 0.03."], "outcome": "The top is a saddle that was converged on DFT's forces, with a negative curvature along its mode. DFT relaxations from its two sides gave the structures before and after it. Those could stop at 0.05 eV/Å, so either may be a shelf and no true minimum.", "top_above_the_reactants_eV": {"rev-vdW-DF2": 1.35, "r²SCAN+rVV10": 1.32, "optB88-vdW": 1.32, "RPBE": 1.6, "range": "0.28 eV, 20% of their mean size (0.03 eV without RPBE)"}, "reaction_energy_eV": {"rev-vdW-DF2": 1.04, "r²SCAN+rVV10": 0.97, "optB88-vdW": 1.0, "RPBE": 1.11, "range": "0.14 eV, 14% of their mean size (0.07 eV without RPBE)", "signs": "agree"}, "rates": {"about": "By transition-state theory, at kT/h over the highest in free energy of the top and the two sides, with no tunnelling, diffusion or count of equivalent paths. Where two fragments meet, a constant is per site, and is to be multiplied by both coverages. The adsorbate's atoms vibrate harmonically on a rigid slab, with imaginary modes and those under 50 cm⁻¹ raised to that, which understates the entropy of what is loosely bound.", "°C": [200, 300, 400], "forward": {"rev-vdW-DF2_zero_point_change_to_the_top_eV": -0.1, "rev-vdW-DF2_prefactor_over_the_top_at_300_°C_per_s": "2.3e+12", "log10_rate_constant_per_s": {"rev-vdW-DF2": [-1.0, 1.4, 3.1], "r²SCAN+rVV10": [-0.7, 1.6, 3.3], "optB88-vdW": [-0.7, 1.6, 3.3], "RPBE": [-3.7, -0.8, 1.2], "range": [3.0, 2.4, 2.1], "range_without_RPBE": [0.3, 0.2, 0.2]}}, "backward": {"rev-vdW-DF2_zero_point_change_to_the_top_eV": 0.01, "rev-vdW-DF2_prefactor_over_the_top_at_300_°C_per_s": "6.9e+11", "log10_rate_constant_per_s": {"rev-vdW-DF2": [8.5, 9.0, 9.4], "r²SCAN+rVV10": [8.0, 8.6, 9.1], "optB88-vdW": [8.4, 9.0, 9.4], "RPBE": [6.6, 7.5, 8.1], "range": [1.9, 1.5, 1.3], "range_without_RPBE": [0.5, 0.4, 0.3]}}}, "in_rev-vdW-DF2": {"apart": {"BHN(C(CH3)(NCH(CH3)2))(CH(CH3)2)*": "B to 3 Cu; H to 1 Cu; N to 1 Cu", "BH*": "B to 3 Cu", "iPr-amd*": "N to 1 Cu (×2)"}, "along_the_path": {"before": {"eV_against_the_top_on_the_structures_mesh": -1.27, "parting_B1–N3_Å": 1.46, "bonded": "B to 3 Cu; H to 1 Cu; N to 1 Cu"}, "top": {"eV_against_the_top_on_the_structures_mesh": 0.0, "parting_B1–N3_Å": 2.4, "bonded": "B to 3 Cu; N to 1 Cu (×2)"}, "after": {"eV_against_the_top_on_the_structures_mesh": -0.17, "parting_B1–N3_Å": 3.43, "bonded": "B to 3 Cu; N to 1 Cu (×2)"}}, "at_the_top": {"bonds_to_the_slab_Å": {"B1–Cu(s)": [2.0, 2.0, 2.15], "N3–Cu(s)": [2.01], "N9–Cu(s)": [2.0]}, "own_bonds_Å": {"B1–H2": 1.2, "N3–C4": 1.36, "C4–C5": 1.52, "C4–N9": 1.32, "N9–C10": 1.48, "C10–C12": 1.53, "C10–C16": 1.53, "N3–C20": 1.49, "C20–C22": 1.52, "C20–C26": 1.53}, "bader_charge_e": -0.39, "bader_charges_e": {"B1": 0.6, "N3": -1.05, "C4": 1.0, "C5": 0.02, "N9": -1.1, "C10": 0.33, "C12": 0.02, "C16": 0.02, "C20": 0.34, "C22": 0.01, "C26": 0.01}, "work_function_eV": {"clean": 5.04, "with_it": 3.99}, "d_band_centre_of_the_bonded_atoms_when_clean_eV": -2.45, "largest_move_of_a_slab_atom_Å": 0.43, "wavenumbers_cm-1": "61i 53 66 76 94 106 115 152 153 160 178 186 206 225 241 282 305 329 335 349 385 414 434 453 483 494 499 510 580 677 746 769 808 861 886 894 903 928 929 988 1004 1023 1083 1107 1115 1123 1154 1164 1257 1278 1292 1323 1330 1338 1347 1349 1354 1369 1401 1413 1417 1420 1423 1429 1431 1445 1448 1466 1486 2554 2687 2809 2867 2927 2930 2954 2959 2966 2979 2989 2990 3008 3012 3016 3017 3028 3151", "structure_Å": "B1 0.00 0.00 1.46; H2 -0.03 0.35 2.61; N3 -0.26 -2.21 2.39; C4 -1.50 -2.18 2.94; C5 -1.62 -2.23 4.45; H6 -2.65 -2.15 4.78; H7 -1.22 -3.18 4.85; H8 -1.05 -1.41 4.90; N9 -2.58 -2.07 2.18; C10 -3.95 -1.96 2.74; H11 -4.59 -1.89 1.83; C12 -4.47 -3.22 3.43; H13 -4.08 -3.39 4.44; H14 -4.22 -4.11 2.82; H15 -5.57 -3.17 3.50; C16 -4.23 -0.64 3.47; H17 -5.32 -0.53 3.63; H18 -3.90 0.21 2.84; H19 -3.74 -0.55 4.45; C20 0.85 -2.60 3.28; H21 0.62 -2.26 4.30; C22 2.19 -1.94 2.97; H23 2.12 -0.85 2.89; H24 2.91 -2.20 3.76; H25 2.62 -2.33 2.02; C26 1.00 -4.12 3.32; H27 0.04 -4.62 3.55; H28 1.33 -4.50 2.33; H29 1.75 -4.43 4.06; Cu(s) 0.03 -1.88 0.42; Cu(s) -1.32 0.34 -0.01; Cu(s) 1.31 0.31 -0.01; Cu(s) -2.55 -1.94 0.18"}}, "notes": ["Whatever has over nine atoms other than H is in a wider cell than the rest. Each energy is taken against its own cell's clean slab."], "run_times": ["a search for a fragment's poses with the learned potential PET-MAD (129 atoms): 1,863 s on 16 vCPUs (Intel Xeon).", "a search for a step's saddles with the learned potential PET-MAD (129 atoms): 2,706 s on 16 vCPUs (Intel Xeon).", "rev-vdW-DF2 search for a saddle and its ends in our DFT code, with the learned potential PET-MAD choosing the steps (129 atoms): 3,037 s on 16 vCPUs (AMD EPYC).", "rev-vdW-DF2 relaxation of a slab in our DFT code (100 atoms): 52 s on 16 vCPUs (AMD EPYC).", "rev-vdW-DF2 single point on a slab in our DFT code, with a search for lower electronic states, 3 runs (100 to 129 atoms): 39 to 1,151 s each on 16 vCPUs (AMD EPYC, Intel Xeon).", "r²SCAN+rVV10 single point on a slab in our DFT code, with a search for lower electronic states, 2 runs (100 to 129 atoms): 264 to 486 s each on 16 vCPUs (AMD EPYC).", "optB88-vdW single point on a slab in our DFT code, with a search for lower electronic states, 2 runs (100 to 129 atoms): 132 to 194 s each on 16 vCPUs (AMD EPYC, Intel Xeon).", "RPBE single point on a slab in our DFT code, with a search for lower electronic states, 2 runs (100 to 129 atoms): 114 to 118 s each on 16 vCPUs (Intel Xeon).", "searches for saddles and their ends with a learned potential, and not DFT (129 atoms): 32 s on one shared H100.", "rev-vdW-DF2 force constants of an adsorbate by finite differences in our DFT code, 5 runs (129 atoms): 1,434 to 2,580 s each on 16 vCPUs (AMD EPYC, Intel Xeon)."]}